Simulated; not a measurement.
{"formula": "Cu2GeTe3", "space_group": "P1", "property": "relaxed structure and formation energy", "method": {"name": "r²SCAN+rVV10", "program": "dft"}, "notes": ["A learned potential took the relaxation's first steps, and DFT finished it. No distortion of lower symmetry was looked for, except any that an order of spins or orbitals brings, so the crystal may be unstable against one.", "The values with spin–orbit coupling rest on a further run, with no atom moved. All the others leave it out.", "The hull is built from a list of measured and predicted phases of these elements, in the same method. Most of those were relaxed by a learned potential and then loosely by DFT, which in a few left the potential's cell as it was.", "In our tests the cohesive energies of 22 transition metals missed by 0.4 eV per atom on average, and a compound carries its elements' errors in proportion.", "The states at the Fermi level are averaged over about 0.1 eV.", "A label such as Cu1 counts that element's sites, in the structure's order.", "The formation energy is relative to fcc Cu, diamond Ge and trigonal Te.", "The relaxed crystal is itself among the listed phases, one from the Materials Project."], "structure": {"cell": {"a": 7.29, "b": 8.437, "c": 11.132, "alpha": 112.25, "beta": 90.12, "gamma": 89.92}, "sites": [["Cu", "1a", 0, 0, 0], ["Cu", "1a", 0.0096, 0.5014, 0.0035], ["Cu", "1a", 0.1671, 0.9227, 0.3445], ["Cu", "1a", 0.3365, 0.3382, 0.6748], ["Cu", "1a", 0.3414, 0.8427, 0.6772], ["Cu", "1a", 0.5106, 0.2499, 0.0023], ["Cu", "1a", 0.6838, 0.6739, 0.3447], ["Cu", "1a", 0.8448, 0.5922, 0.6729], ["Ge", "1a", 0.1659, 0.4344, 0.3516], ["Ge", "1a", 0.5085, 0.7512, 0.9958], ["Ge", "1a", 0.6726, 0.1714, 0.3436], ["Ge", "1a", 0.8487, 0.078, 0.6743], ["Te", "1a", 0.0135, 0.1187, 0.2467], ["Te", "1a", 0.1799, 0.5561, 0.6042], ["Te", "1a", 0.186, 0.0463, 0.5909], ["Te", "1a", 0.3307, 0.9697, 0.9229], ["Te", "1a", 0.337, 0.4556, 0.922], ["Te", "1a", 0.4988, 0.8673, 0.259], ["Te", "1a", 0.5102, 0.3889, 0.251], ["Te", "1a", 0.6658, 0.7907, 0.5899], ["Te", "1a", 0.6693, 0.3093, 0.6027], ["Te", "1a", 0.8439, 0.2172, 0.928], ["Te", "1a", 0.8517, 0.7086, 0.9217], ["Te", "1a", 1.0047, 0.6322, 0.2495]], "relaxed_in": "r²SCAN+rVV10", "before_relaxation": {"source": "a calculated one from the Materials Project", "space_group": "P1", "cell": {"a": 7.395, "b": 8.637, "c": 11.329, "alpha": 112.38, "beta": 90.21, "gamma": 90.11}, "sites": [["Cu", "1a", 0, 0, 0], ["Cu", "1a", 0.0024, 0.5017, 0.003], ["Cu", "1a", 0.1655, 0.9197, 0.3427], ["Cu", "1a", 0.33, 0.3365, 0.6716], ["Cu", "1a", 0.3356, 0.8372, 0.6717], ["Cu", "1a", 0.5048, 0.25, 0.0007], ["Cu", "1a", 0.6776, 0.6721, 0.3423], ["Cu", "1a", 0.8389, 0.5909, 0.6715], ["Ge", "1a", 0.1628, 0.4297, 0.3458], ["Ge", "1a", 0.5037, 0.751, 0.997], ["Ge", "1a", 0.669, 0.1704, 0.3396], ["Ge", "1a", 0.8425, 0.0787, 0.6731], ["Te", "1a", 0.0127, 0.1136, 0.2453], ["Te", "1a", 0.1734, 0.5522, 0.6007], ["Te", "1a", 0.1828, 0.0443, 0.5891], ["Te", "1a", 0.3282, 0.9665, 0.9179], ["Te", "1a", 0.3307, 0.4532, 0.9188], ["Te", "1a", 0.4956, 0.8664, 0.2607], ["Te", "1a", 0.5093, 0.3886, 0.2475], ["Te", "1a", 0.6612, 0.7882, 0.5869], ["Te", "1a", 0.6627, 0.3096, 0.5992], ["Te", "1a", 0.8393, 0.2162, 0.9285], ["Te", "1a", 0.8498, 0.7085, 0.9193], ["Te", "1a", 0.9992, 0.6316, 0.2487]]}}, "values": {"formation_energy_eV_per_atom": -0.087, "energy_above_hull_meV_per_atom": 25, "cohesive_energy_eV_per_atom": 3.39, "band_gap_eV": 0.0, "states_at_fermi_level_per_eV_per_atom": 0.19, "unenhanced_sommerfeld_coefficient_mJ_per_K2_per_mol_of_atoms": 0.44, "density_g_per_cm3": 6.11, "volume_Å3_per_atom": 26.41, "magnetic_order": "none", "formation_energy_with_spin_orbit_eV_per_atom": -0.083, "band_gap_with_spin_orbit_eV": 0.0, "states_at_fermi_level_with_spin_orbit_per_eV_per_atom": 0.19, "dimensions_of_bonding": 3, "is_polar": true, "nearest_neighbours_Å": {"Cu–Te": 2.52, "Ge–Te": 2.61}, "neighbours": {"Cu1, Cu2, Cu4, Cu5, Cu7 and Cu8": "4 Te at 2.52 to 2.56 Å [CuTe₄ tetrahedron, angles 103 to 116°]", "Cu3 and Cu6": "4 Te at 2.54 to 2.58 Å [CuTe₄ tetrahedron, angles 106 to 115°]", "Ge1 and Ge2": "4 Te at 2.61 to 2.72 Å [GeTe₄ tetrahedron, angles 104 to 115°]", "Ge3": "4 Te (1 at 2.67, 1 at 2.68 and 2 at 2.69 Å) [GeTe₄ tetrahedron]", "Ge4": "4 Te (2 at 2.61, 1 at 2.62 and 1 at 2.70 Å) [GeTe₄ tetrahedron, angles 103 to 113°]", "Te1, Te6, Te7 and Te9": "2 Cu at 2.54 to 2.58 Å and 2 Ge at 2.67 to 2.72 Å", "Te2, Te3, Te4, Te5, Te8, Te10, Te11 and Te12": "3 Cu at 2.52 to 2.56 Å and 1 Ge at 2.61 to 2.63 Å"}, "lowest_mixture_of_other_formulas": [{"formula": "Cu3GeTe4", "space_group": "I-42m", "share_of_atoms": 0.889, "formation_energy_eV_per_atom": -0.117, "structure_is_by_analogy": true}, {"formula": "GeTe", "space_group": "R-3m", "share_of_atoms": 0.111, "formation_energy_eV_per_atom": -0.069, "structure_is_from": "Alexandria"}], "energy_above_that_mixture_meV_per_atom": 25}, "measured": ["Measured on Cu2GeTe3 (phase not stated): density 5.92 g/cm³.", "Measured on Cu2GeTe3 (tetragonal): density 6.05 g/cm³.", "Measured on Cu2GeTe3 (phase not stated): formation enthalpy -92 kJ/mol, or -0.159 eV/atom (298 K, EMF)."], "notes_on_the_results": {"notes": ["Through its 4 Te, each Cu shares corners with 6 to 8 Cu (Cu–Te–Cu 107 to 115°) and 4 to 6 Ge. Through its 4 Te, Ge1 shares corners with 10 Cu and 2 Ge (Ge–Te–Ge 103 to 105°). Through their 4 Te, Ge2 and Ge4 each share corners with 11 Cu and 1 Ge (Ge–Te–Ge 104 to 106°). Through its 4 Te, Ge3 shares corners with 8 Cu and 4 Ge (Ge–Te–Ge 103 to 106°).", "Another structure of this formula, one from the Materials Project in space group Imm2, lies 10 meV per atom below the crystal. That structure has a formation energy of −0.097 eV per atom and 26.4 Å³ per atom, and is listed with 6 atoms in its primitive cell. On its own mesh of k-points, that structure's gap is zero in r²SCAN+rVV10. The Materials Project or the COD lists a sample in that space group.", "No lower state came from starting with parallel spins."], "on_the_method": {"known_error": "On compounds with a large volume per atom in our tests, it missed measured formation enthalpies by 0.06 eV per atom and volumes by 1.7% on average. Its competing phases and elements may have used any of our builds. Put on one zero, their energies agreed within 0.13 meV per atom in nine of ten, but about one magnetic run in fifty ended in another state."}}, "run_times": {"relaxation_and_ground_state": ["The learned potential PET-MAD, first guess at the structure, which DFT may not use (24 atoms): 19 s on 4 vCPUs (AMD EPYC).", "r²SCAN+rVV10 single point, 5 runs (24 atoms): from 31 s (18 k-points, spin-polarised) to 2.1 min (160 k-points) on 16 vCPUs (Intel Xeon), summing to 5.6 min.", "r²SCAN+rVV10 relaxation (24 atoms, 72 k-points, 6 steps): 54 s on 16 vCPUs (AMD EPYC).", "r²SCAN+rVV10 single point with band energies (24 atoms, 72 k-points, bands at 224 k-points): 5.0 min on 16 vCPUs (Intel Xeon).", "r²SCAN+rVV10 single point with density of states (24 atoms, 36 k-points, 288-point k-mesh for the density of states): 2.4 min on 16 vCPUs (Intel Xeon).", "r²SCAN+rVV10+SOC single point with density of states (24 atoms, 36 k-points, 288-point k-mesh for the density of states): 12 min on 16 vCPUs (Intel Xeon).", "Together these used 6.9 vCPU-hours."]}}